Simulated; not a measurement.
{"formula": "Cd2SiO4", "space_group": "Fddd", "property": "elastic stiffness", "method": {"name": "r²SCAN, from the stresses under strains of about 1% with the atoms relaxed, at 0 K", "program": "dft", "known_error": "In our tests of r²SCAN on semiconductors and insulators without moments, the bulk modulus was typically 6% from the measured one (167 crystals), and the shear modulus 4%, mostly too high (57)."}, "notes": ["The constants are the independent ones, in Voigt's notation, with x along a and y in the plane of a and b.", "The first three moduli are a polycrystal's, as Hill's means of Reuss's and Voigt's bounds, and they give the sound speeds and the Debye temperature. The hydrostatic bulk modulus is a single crystal's, in the limit of zero pressure. The minimum conductivity is Cahill's estimate of what vibrations alone would carry in the same solid fully disordered, at high temperature, and isn't the crystal's.", "An elastically stable crystal can still have unstable vibrations.", "The remaining notes are on the crystal's structure and ground state.", "The gap of an oxide of Zn, Cd, In or tetravalent Sn in r²SCAN is often half the real one."], "values": {"bulk_modulus_GPa": 130, "shear_modulus_GPa": 45.5, "young_modulus_GPa": 122, "poisson_ratio": 0.34, "elastically_stable": true, "elastic_constants_GPa": {"C11": 196, "C12": 70.1, "C13": 136, "C22": 167, "C23": 83.3, "C33": 288, "C44": 24.4, "C55": 56.5, "C66": 42.4}, "density_g_per_cm3": 6.01, "hydrostatic_bulk_modulus_GPa": 123, "bulk_modulus_bounds_GPa": [123, 137], "shear_modulus_bounds_GPa": [42.2, 48.8], "universal_anisotropy_index": 0.89, "bulk_over_shear_modulus": 2.86, "young_moduli_along_x_y_z_GPa": [125, 135, 185], "linear_compressibilities_along_x_y_z_per_TPa": [2.98, 4.35, 0.8], "longitudinal_sound_speed_km_per_s": 5.63, "transverse_sound_speed_km_per_s": 2.75, "mean_sound_speed_km_per_s": 3.09, "debye_temperature_K": 396, "minimum_lattice_thermal_conductivity_W_per_m_K": 1.1}, "measured": ["The measured bulk modulus is 119.5 GPa, by diffraction, on a single crystal (quoted by Singh et al., Preprints.org, 2024).", "A bulk modulus that is fitted to volumes under pressure depends on how fast the fit lets it rise with pressure, and can be off by several per cent. At room temperature it also tends to lie below its value at 0 K.", "Measured: bulk modulus 119.5 GPa (thenardite structure, high-pressure structure refinement).", "Measured: bulk modulus 119.2 GPa (single crystal, 298 K, single-crystal X-ray diffraction in a diamond-anvil cell to 9.51 GPa)."], "structure": {"origin_choice": 2, "cell": {"a": 6.013, "b": 9.815, "c": 11.871}, "sites": [["Cd", "16f", 0.125, 0.4407, 0.125], ["Si", "8a", 0.125, 0.125, 0.125], ["O", "32h", 0.0306, 0.2709, 0.4488]], "relaxed_in": "r²SCAN", "starting_structure": "a calculated one from the Materials Project"}, "ground_state": {"method": "r²SCAN", "program": "dft", "energy_above_hull_meV_per_atom": 0, "magnetic_order": "none"}, "run_times": {"this_property": ["r²SCAN relaxation in a fixed cell for the elastic constants, 4 runs (14 atoms, 5×5×5 k-mesh): from 7 s (1 step) to 30 s (5 steps) on 16 vCPUs, summing to 67 s.", "r²SCAN relaxation in a fixed cell for the elastic constants, 3 runs (14 atoms, 5×5×5 k-mesh): from 21 s (4 steps) to 40 s (5 steps) on 4 vCPUs (Intel Xeon), summing to 97 s.", "Together these used 24 vCPU-minutes."]}}